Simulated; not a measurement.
{"formula": "C12H14CoF2N2O8", "space_group": "C2/m", "property": "effective masses", "method": {"name": "r²SCAN+rVV10 without spin–orbit coupling or phonons, as the bare bands' conductivity masses, averaged over each edge's carriers at 300 K", "program": "The DFT code and BoltzTraP2 26.3.1"}, "notes": ["A carrier's mass is the harmonic mean over directions.", "The distance to the next band is the least at one k-point, among the states within 0.1 eV of the edge.", "A density-of-states mass is that of one band with both spins which would hold as many carriers.", "The moments are held in their order, which a real crystal may have lost at 300 K. Another order, even of nearly the same energy, can halve or double a heavy mass.", "Values are capped at 50 mₑ. A heavier mass is only rough, and the interpolation's noise can make it far too light.", "Coordinates of k are in the reciprocal axes of the conventional cell.", "The remaining notes are on the crystal's structure and ground state.", "Without a U, the gap in r²SCAN+rVV10 of a compound with moments on an open d shell can be several times too narrow.", "r²SCAN+rVV10 can choose the wrong magnetic order, or give one to a crystal that really has none."], "caution": "Some of these results are doubtful; see the notes after them.", "values": {"electron_mass_mₑ": "over 50", "electron_masses_by_direction_mₑ": {"along b": "over 50", "at 18° from [10−1]": "over 50", "at 16° from [101]": "over 50"}, "electron_density_of_states_mass_mₑ": 18, "effective_density_of_conduction_states_at_300_K_per_cm3": 1.9e+21, "conduction_bottom_at": "zone-boundary point k = (0, 0, 0.5)", "distance_to_the_next_conduction_band_of_its_spin_eV": 0.25, "distance_to_the_conduction_bottom_of_the_other_spin_eV": 0.27, "hole_mass_mₑ": 12, "hole_masses_by_direction_mₑ": {"at 25° from the normal to the ab plane": 5.2, "along b": 17, "at 3° from [10−1]": "over 50"}, "hole_density_of_states_mass_mₑ": 6.4, "effective_density_of_valence_states_at_300_K_per_cm3": 4.1e+20, "valence_top_at": "Γ", "distance_to_the_next_valence_band_of_its_spin_eV": 0.15, "distance_to_the_valence_top_of_the_other_spin_eV": 0.46}, "structure": {"cell": {"a": 14.632, "b": 6.542, "c": 8.364, "beta": 117.4}, "sites": [["N", "4i", 0.1392, 0, 0.2408], ["H", "4i", 0.0679, 0, 0.405], ["H", "4i", 0.2275, 0, 0.1028], ["H", "4i", 0.3992, 0, 0.6801], ["H", "8j", 0.0881, 0.1712, 0.8245], ["H", "8j", 0.1026, 0.3244, 0.9787], ["Co", "2a", 0, 0, 0], ["C", "4i", 0.1411, 0, 0.4019], ["C", "4i", 0.2288, 0, 0.2338], ["C", "4i", 0.2259, 0, 0.7376], ["C", "4i", 0.2323, 0, 0.5633], ["C", "4i", 0.3215, 0, 0.3893], ["C", "4i", 0.3261, 0, 0.5584], ["O", "4i", 0.1365, 0, 0.7243], ["O", "4i", 0.3082, 0, 0.8832], ["O", "8j", 0.0534, 0.2291, 0.8907], ["F", "4i", 0.4074, 0, 0.3711]], "relaxed_in": "r²SCAN+rVV10", "starting_structure": "a measured one from the Crystallography Open Database"}, "ground_state": {"method": "r²SCAN+rVV10", "program": "dft", "energy_above_hull_meV_per_atom": 201, "magnetic_order": "ferromagnetic", "kind_of_order_is_decided_in_this_method": false}, "notes_on_the_results": {"notes": ["The conduction band comes within 0.02 eV of its bottom at Γ too.", "Electrons, whose edge lies at the zone-boundary point k = (0, 0, 0.5): 180 mₑ along b, 2700 at 18° from [10−1] and 6200 at 16° from [101], with a harmonic mean of 500. Their band comes within 0.02 eV of that edge at Γ, where the gap counts as direct. Their density-of-states mass, that of one band with both spins which would hold as many carriers as all their valleys do, is 18.1 mₑ. At the edge's own wavevector, the next band of its spin lies 0.34 eV higher. Among the states within 0.1 eV of the edge, that vertical distance falls to about 0.25 eV. The other spin's edge lies about 0.27 eV higher.", "Holes, whose edge lies at Γ: 5.15 mₑ at 25° from the normal to the ab plane, 16.9 along b and 840 at 3° from [10−1], with a harmonic mean of 11.8. Their density-of-states mass, that of one band with both spins which would hold as many carriers as all their valleys do, is 6.44 mₑ. At the edge's own wavevector, the next band of its spin lies 0.25 eV lower. Among the states within 0.1 eV of the edge, that vertical distance falls to about 0.15 eV. The other spin's edge lies about 0.46 eV lower.", "HSE06 puts the conduction bottom at zone-boundary point k = (0.5, 0.5, −0.5), so the electrons' masses may differ from these.", "The gap of these bands, 1.73 eV, is well under HSE06's, 3.79, but HSE06 can overstate the gaps of such compounds, so either may be the nearer.", "The remaining notes are on the crystal's structure and ground state.", "Its volume ends 6% smaller than in the measured structure from which it began. The calculation leaves out thermal and zero-point expansion.", "The magnetic order is undecided, since the lowest states are too close to rank with confidence."], "on_the_method": {"known_error": "We have no test on magnets or on crystals of molecules or on bands as narrow as its electrons' and holes', whose masses depend strongly on the functional, and whose real carriers often hop as small polarons."}}, "run_times": {"this_property": ["r²SCAN+rVV10 single point with band energies, 4 runs (39 atoms, 128 k-points, spin-polarised): from 24 s (bands at 55 k-points) to 49 s (bands at 320 k-points) on 16 vCPUs (AMD EPYC), summing to 2.3 min.", "BoltzTraP2, band interpolation and Boltzmann transport (39 atoms, 8 bands, 108 irreducible k-points): 5 s on 4 vCPUs (AMD EPYC).", "Together these used 38 vCPU-minutes."]}}